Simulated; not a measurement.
{"formula": "V4AlSn", "space_group": "P4/mmm", "property": "magnetic ground state among collinear orders", "method": {"name": "r²SCAN", "program": "dft", "known_error": "On metals of V to Ni other than oxides and halides in our tests, it told rightly whether a magnet has a net moment or is an antiferromagnet in 82 of 96, made strong magnets' net moments 14% too large on average, and gave moments to 13 of 22 that have no magnetic order."}, "notes": ["The moments are spins alone, and a site's is that within a sphere whose radius is about 0.4 of its atom's shortest bond.", "A label such as V1 counts that element's sites, in the structure's order.", "The values with spin–orbit coupling rest on a further run, with no atom moved and the spins started along c. All the others leave it out.", "r²SCAN can give a metal moments that are too large, or that the real one lacks, and can choose the wrong order."], "caution": "Some of these results are doubtful; see the notes after them.", "values": {"magnetic_order": "antiferromagnetic", "kind_of_order_is_decided_in_this_method": true, "net_moment_μB_per_formula_unit": 0.0, "site_moments_μB": {"V1": [1.49, -1.49], "V2": [1.33, -1.33]}, "with_spin_orbit": {"sizes_of_spin_moments_μB": {"V": {"from": 1.33, "to": 1.49}}}, "without_it_on_the_same_k_points": {"sizes_of_spin_moments_μB": {"V": {"from": 1.33, "to": 1.5}}}, "list_of_orders": [{"order": "the ground state's order (spins opposed in all of the V1–V2 pairs at 2.60 Å, all of the V2–V2 pairs at 2.99 Å and none of the V1–V1 pairs at 3.24 Å)", "energy_meV_per_magnetic_atom": -67}, {"order": "spins opposed in all of the V1–V2 pairs at 2.60 Å, none of the V2–V2 pairs at 2.99 Å and none of the V1–V1 pairs at 3.24 Å (0.9 μB on V)", "energy_meV_per_magnetic_atom": -16.3}, {"order": "spins opposed in all of the V1–V1 pairs at 3.24 Å (0.4 μB on only half of the V)", "energy_meV_per_magnetic_atom": -0.5}, {"order": "no moments", "energy_meV_per_magnetic_atom": 0}]}, "structure": {"cell": {"a": 3.242, "c": 8.763}, "sites": [["V", "2g", 0, 0, 0.3109], ["V", "2h", 0.5, 0.5, 0.1706], ["Al", "1a", 0, 0, 0], ["Sn", "1d", 0.5, 0.5, 0.5]], "relaxed_in": "r²SCAN", "starting_structure": "a calculated one from the Open Quantum Materials Database"}, "ground_state": {"method": "r²SCAN", "program": "dft", "energy_above_hull_meV_per_atom": 54}, "notes_on_the_results": {"notes": ["By their coarse meshes of k-points, the list's energies can be several meV off.", "Another structure of this formula, one from Alexandria in space group Cmmm, lies 16 meV per atom below the crystal.", "Spins are opposed in all of the V1–V2 pairs at 2.60 Å and in all of the V2–V2 pairs at 2.99 Å. The spins form alternating (001) layers, 1.2 to 3.3 Å apart.", "This is the lowest state found from 33 collinear starts. The list's distances and energies, per V, are from rougher runs with fewer k-points, on one structure close to the final one. With the two compared states relaxed and with the full k-points, this state lies 38 meV per V below the state without moments."]}}